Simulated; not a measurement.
{"series": "addition to dangling bonds, as the site's atoms change (reaction: C₂H₂(g) → C₂H₂*; crystal: Si; face: (001)-2×1; cover of the other sites: H; site: the two atoms of one dimer)", "what_changes": "the site's atoms", "about": "These values are gathered from the members' own records, and the series may have further members that aren't given here. A pair of members is compared in the methods that have both. The methods disagree on it if two put it in opposite orders, each by more than any stated margin, and it's otherwise too close to tell if one is within that margin. Signs are counted likewise. A percentage is null where the mean size is within the margin. Agreement between methods doesn't show that they're right.", "quantities": [{"quantity": "the adsorption energy, in eV", "methods_and_checks": ["Plane-wave PAW DFT on slabs in the DFT code, with no zero-point terms. A learned potential proposed the structures, r²SCAN+rVV10 converged them, and any other method is a single point on those. This sort of step missed our check against measurements. Against the measured activation energy of acetylene's sticking on Si(001), with zero-point terms added and the lowest of our mechanisms, r²SCAN+rVV10 was 0.50 eV too low (311% of its size). On the same structures the error was 0.48 eV (302%) in HSE06-D3(BJ), 0.41 eV (255%) in rev-vdW-DF2, 0.01 eV (6%) in RPBE. An apparent activation energy of sticking is only a rough measure of the saddle's energy from the gas. RPBE has no dispersion term, so can put a state that dispersion binds, as it does a large adsorbed molecule, far too high. The methods' agreement is therefore also counted without it. A value “on a cluster” is a hybrid's on the slab, corrected to the named method on a cluster that is cut from it, and so isn't independent of that hybrid's."], "members": [{"member": "at the two atoms of one dimer (bare Ge and bare Ge)", "r²SCAN+rVV10": -0.51, "CCSD(T) on a cluster": -0.46, "HSE06-D3(BJ)": -0.57, "rev-vdW-DF2": -0.45, "RPBE": -0.03, "ωB97M-V": -0.58}, {"member": "at the two atoms of one dimer (bare Si and bare Si)", "r²SCAN+rVV10": -0.51, "CCSD(T) on a cluster": -0.28, "HSE06-D3(BJ)": -0.54, "rev-vdW-DF2": -0.46, "RPBE": -0.04, "ωB97M-V on a cluster": -0.46}], "agreement": {"margin": 0.03, "all methods but CCSD(T) on a cluster and RPBE and ωB97M-V on a cluster": {"on_each_member's_sign": {"agree": 2, "disagree": 0}, "on_each_pair's_order": {"agree": 0, "disagree": 0, "too_close_to_tell": 1}}, "all methods": {"on_each_member's_sign": {"agree": 1, "disagree": 0, "too_close_to_tell": 1}, "on_each_pair's_order": {"agree": 0, "disagree": 0, "too_close_to_tell": 1}}, "HSE06-D3(BJ) against r²SCAN+rVV10": {"on_each_member's_sign": {"agree": 2, "disagree": 0}, "on_each_pair's_order": {"agree": 0, "disagree": 0, "too_close_to_tell": 1}, "mean_difference": -0.045, "mean_absolute_difference_as_percent_of_the_mean_size": 8.8, "mean_absolute_difference_in_changes_between_members_as_percent_of_their_mean_size": null}, "rev-vdW-DF2 against r²SCAN+rVV10": {"on_each_member's_sign": {"agree": 2, "disagree": 0}, "on_each_pair's_order": {"agree": 0, "disagree": 0, "too_close_to_tell": 1}, "mean_difference": 0.055, "mean_absolute_difference_as_percent_of_the_mean_size": 10.8, "mean_absolute_difference_in_changes_between_members_as_percent_of_their_mean_size": null}, "CCSD(T) on a cluster against r²SCAN+rVV10": {"on_each_member's_sign": {"agree": 2, "disagree": 0}, "on_each_pair's_order": {"agree": 0, "disagree": 0, "too_close_to_tell": 1}, "mean_difference": 0.14, "mean_absolute_difference_as_percent_of_the_mean_size": 27.5, "mean_absolute_difference_in_changes_between_members_as_percent_of_their_mean_size": null}, "RPBE against r²SCAN+rVV10": {"on_each_member's_sign": {"agree": 1, "disagree": 0, "too_close_to_tell": 1}, "on_each_pair's_order": {"agree": 0, "disagree": 0, "too_close_to_tell": 1}, "mean_difference": 0.475, "mean_absolute_difference_as_percent_of_the_mean_size": 93.1, "mean_absolute_difference_in_changes_between_members_as_percent_of_their_mean_size": null}}}, {"quantity": "the reaction energy, in eV", "methods_and_checks": ["Plane-wave PAW DFT on slabs in the DFT code, with no zero-point terms. A learned potential proposed the structures, r²SCAN+rVV10 converged them, and any other method is a single point on those. This sort of step missed our check against measurements. Against the measured activation energy of acetylene's sticking on Si(001), with zero-point terms added and the lowest of our mechanisms, r²SCAN+rVV10 was 0.50 eV too low (311% of its size). On the same structures the error was 0.48 eV (302%) in HSE06-D3(BJ), 0.41 eV (255%) in rev-vdW-DF2, 0.01 eV (6%) in RPBE. An apparent activation energy of sticking is only a rough measure of the saddle's energy from the gas. RPBE has no dispersion term, so can put a state that dispersion binds, as it does a large adsorbed molecule, far too high. The methods' agreement is therefore also counted without it. A value “on a cluster” is a hybrid's on the slab, corrected to the named method on a cluster that is cut from it, and so isn't independent of that hybrid's."], "members": [{"member": "at the two atoms of one dimer (bare Ge and bare Ge)", "r²SCAN+rVV10": -2.19, "CCSD(T) on a cluster": -2.13, "HSE06-D3(BJ)": -2.25, "rev-vdW-DF2": -1.86, "RPBE": -1.43, "ωB97M-V": -2.15}, {"member": "at the two atoms of one dimer (bare Si and bare Si)", "r²SCAN+rVV10": -3.14, "CCSD(T) on a cluster": -2.94, "HSE06-D3(BJ)": -3.2, "rev-vdW-DF2": -2.88, "RPBE": -2.48, "ωB97M-V on a cluster": -3.08}], "agreement": {"margin": 0.03, "all methods but CCSD(T) on a cluster and RPBE and ωB97M-V on a cluster": {"on_each_member's_sign": {"agree": 2, "disagree": 0}, "on_each_pair's_order": {"agree": 1, "disagree": 0}}, "all methods": {"on_each_member's_sign": {"agree": 2, "disagree": 0}, "on_each_pair's_order": {"agree": 1, "disagree": 0}}, "HSE06-D3(BJ) against r²SCAN+rVV10": {"on_each_member's_sign": {"agree": 2, "disagree": 0}, "on_each_pair's_order": {"agree": 1, "disagree": 0}, "mean_difference": -0.06, "mean_absolute_difference_as_percent_of_the_mean_size": 2.3, "mean_absolute_difference_in_changes_between_members_as_percent_of_their_mean_size": 0.0}, "rev-vdW-DF2 against r²SCAN+rVV10": {"on_each_member's_sign": {"agree": 2, "disagree": 0}, "on_each_pair's_order": {"agree": 1, "disagree": 0}, "mean_difference": 0.295, "mean_absolute_difference_as_percent_of_the_mean_size": 11.1, "mean_absolute_difference_in_changes_between_members_as_percent_of_their_mean_size": 7.4}, "CCSD(T) on a cluster against r²SCAN+rVV10": {"on_each_member's_sign": {"agree": 2, "disagree": 0}, "on_each_pair's_order": {"agree": 1, "disagree": 0}, "mean_difference": 0.13, "mean_absolute_difference_as_percent_of_the_mean_size": 4.9, "mean_absolute_difference_in_changes_between_members_as_percent_of_their_mean_size": 14.7}, "RPBE against r²SCAN+rVV10": {"on_each_member's_sign": {"agree": 2, "disagree": 0}, "on_each_pair's_order": {"agree": 1, "disagree": 0}, "mean_difference": 0.71, "mean_absolute_difference_as_percent_of_the_mean_size": 26.6, "mean_absolute_difference_in_changes_between_members_as_percent_of_their_mean_size": 10.5}}}]}